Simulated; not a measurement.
{"formula": "Ti2CS", "space_group": "P6_3/mmc", "property": "the elastic constants, and the bulk, shear and Young's moduli", "method": {"name": "small strains, starting from the crystal as relaxed in vdW-DF3-opt2", "program": "VASP 6.6.1", "run_in": "vdW-DF3-opt2", "as_run": ["VASP strained the relaxed crystal, in vdW-DF3-opt2."], "in_general": "The cell is strained slightly along each independent direction, its atoms are relaxed, and the elastic constants are read from the stresses, in the ground state's own method and magnetic order. The moduli are Hill's means for a dense polycrystal at 0 K. They say how a perfect crystal gives at first, and nothing of when it yields or breaks. Our DFT code, VASP or ABINIT gives the forces and stresses, and our own scripts fit the constants to them. Outside our DFT code they also relax the atoms, and they correct VASP's stress for its cutoff."}, "notes": ["VASP strained the relaxed crystal, in vdW-DF3-opt2."], "structure": {"cell": {"a": 3.184, "c": 11.201}, "sites": [["Ti", "4f", "1/3", "2/3", 0.5994], ["C", "2a", 0, 0, 0], ["S", "2c", "1/3", "2/3", 0.25]], "relaxed_in": "vdW-DF3-opt2", "starting_structure": "a measured one from the Crystallography Open Database"}, "values": {"bulk_modulus_in_GPa": 190, "shear_modulus_in_GPa": 140, "Young's_modulus_in_GPa": 338}, "notes_on_the_results": {"notes": ["Elastic constants in GPa (atoms relaxed under strains of about 2%, x along a and y in the plane of a and b): C₁₁ = 346, C₁₂ = 102, C₁₃ = 111, C₃₃ = 369, C₄₄ = 172.", "A polycrystal, by Hill's mean: bulk modulus 190 GPa, shear modulus 140 GPa, Young's modulus 338 GPa, Poisson's ratio 0.20."]}, "run_times": {"this_calculation": ["The learned potential PET-OMat, finite-difference Hessian to precondition DFT's relaxation, 4 runs (8 atoms): 10 to 11 s each on 4 vCPUs (Intel Xeon), summing to 41 s.", "VASP, vdW-DF3-opt2 relaxation in a fixed cell for the elastic constants, 4 runs (8 atoms, 2,646 k-points, 3 steps): 8.5 to 28 min each on 16 vCPUs, summing to 74 min.", "Together these used 20 vCPU-hours."]}}